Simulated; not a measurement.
{"formula": "BaCuFeCmO5", "space_group": "P4mm", "property": "magnetic ground state among collinear orders", "method": {"name": "r²SCAN+U (U = 2.5 eV on Fe)", "program": "dft", "known_error": "On oxides and halides with a U in our tests, it told rightly whether a magnet has a net moment or is an antiferromagnet in 158 of 184, missed measured ordered moments by 0.3 μB on average, and gave an order to 10 of 11 that really have none."}, "notes": ["The moments are spins alone, and a site's is that within a sphere whose radius is about 0.4 of its atom's shortest bond.", "A label such as O1 counts that element's sites, in the structure's order.", "The values with spin–orbit coupling rest on a further run, with no atom moved and the spins started along c. All the others leave it out.", "Nearly all the compounds of Cm from which the hull is built are copies of like elements' compounds, so a missing competing phase is likelier than usual.", "The ground state's two gaps alone don't show whether spin–orbit coupling has inverted the bands.", "With spin–orbit coupling a gap in r²SCAN+U is usually too narrow, unless the bands are inverted, so it needn't be nearer the real one than the gap without."], "caution": "Some of these results are doubtful; see the notes after them.", "structure": {"cell": {"a": 3.905, "c": 7.811}, "sites": [["Ba", "1a", 0, 0, 0], ["Cu", "1b", 0.5, 0.5, 0.2537], ["Fe", "1b", 0.5, 0.5, 0.7219], ["Cm", "1a", 0, 0, 0.4712], ["O", "1b", 0.5, 0.5, 0.9582], ["O", "2c", 0.5, 0, 0.2768], ["O", "2c", 0.5, 0, 0.6598]], "relaxed_in": "r²SCAN+U (U = 2.5 eV on Fe)", "starting_structure": "a guess, made by putting other elements into another crystal's structure, with its cell estimated from like compounds, by learned potentials and a fit to DFT's volumes"}, "values": {"magnetic_order": "antiferromagnetic", "kind_of_order_is_decided_in_this_method": true, "net_moment_μB_per_formula_unit": 0.0, "site_moments_μB": {"Cu": [0.51, -0.51], "Fe": [3.69, -3.69], "Cm": [6.47, -6.47], "O1": [0.22, -0.22]}, "with_spin_orbit": {"sizes_of_spin_moments_μB": {"Cu": 0.5, "Fe": 3.69, "Cm": 6.28, "O": {"from": 0.0, "to": 0.22}}}, "without_it_on_the_same_k_points": {"sizes_of_spin_moments_μB": {"Cu": 0.51, "Fe": 3.69, "Cm": 6.47, "O": {"from": 0.0, "to": 0.22}}}, "list_of_orders": [{"order": "the ground state's order (spins opposed in half of the Cm–Fe pairs at 3.40 Å, all of the Fe–Fe pairs at 3.91 Å and half of the Cm–Fe pairs at 6.49 Å)", "energy_meV_per_magnetic_atom": -89}, {"order": "spins opposed in half of the Cm–Fe pairs at 3.40 Å, half of the Fe–Fe pairs at 3.91 Å and half of the Cm–Fe pairs at 6.49 Å (no moment on Cu)", "energy_meV_per_magnetic_atom": -44}, {"order": "spins opposed in half of the Cm–Fe pairs at 3.40 Å, half of the Fe–Fe pairs at 3.91 Å and half of the Cm–Fe pairs at 6.49 Å (0.1 μB on Cu)", "energy_meV_per_magnetic_atom": -43}, {"order": "Cm opposed to Fe (spins opposed in all of the Cm–Fe pairs at 3.40 Å, none of the Fe–Fe pairs at 3.91 Å and all of the Cm–Fe pairs at 6.49 Å) (no moment on Cu)", "energy_meV_per_magnetic_atom": -22}, {"order": "parallel spins (no moment on Cu)", "energy_meV_per_magnetic_atom": 0}]}, "ground_state": {"method": "r²SCAN+U", "program": "dft", "energy_above_hull_meV_per_atom": 0}, "notes_on_the_results": {"notes": ["By their coarse meshes of k-points, the list's energies can be several meV off.", "Spins are opposed in half of the Cm–Cu pairs at 3.24 Å and in half of the Cm–Fe pairs at 3.39 Å. The pairs that O bridges at over 140° are Cu–O–Cu at 3.90 Å (169°), all opposed; Fe–O–Fe at 3.90 Å (152°), all opposed; and Cu–O–Fe at 4.15 Å (180°), all parallel.", "This is the lowest state found from 16 collinear starts. The list's distances and energies, per Cu or Fe or Cm atom, are from rougher runs with fewer k-points, on the structure relaxed from parallel spins. With the two compared states relaxed and with the full k-points, this state lies 92 meV per Cu or Fe or Cm atom below parallel spins. The list leaves out further states, from −21 up. In the list, the states at −44, −43, −22 and 0 are metals.", "The electrons with a U may settle in several states, and this is the lowest that a search found in this cell.", "The crystal has moments on Cu, which has no U, and in our tests on such compounds so narrow a gap in r²SCAN+U was typically a seventh of HSE06's."]}}